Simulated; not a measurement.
{"what": "the Cl 2p, Ti 2p, Hf 4f and O 1s XPS lines at a defect", "defect": "Cl in place of O", "place": "2.2 Å from the electrode's outer plane at interface 1", "stack": "monoclinic HfO₂(001) between Ti₃AlC(001) electrodes", "series": ["XPS lines: Impurities in place of O at interface 1, in a stack of monoclinic HfO₂(001) between Ti₃AlC(001) electrodes, by the element", "XPS lines: Cl in place of O at the interface, for monoclinic HfO₂ between electrodes, by the electrode"], "model": "The clean cell has 276 atoms and an area of 132 Å², with sides of 11.5 and 11.6 Å. It repeats the electrode and the oxide with no vacuum, so it's a shorted capacitor with two interfaces, whose outer planes of metal are 18.8 Å apart. The electrode is 5 atomic planes of cubic antiperovskite Ti₃AlC(001), ending in its planes of Ti and Al, as a stand-in for TiAlC. It's strained by −1.7% and −3.0% in the plane, to fit the oxide, which has r²SCAN's lattice. The oxide has its exact formula, with no further oxygen for the electrode. From interface 1 to 2, its planes of 10 cations have 10, 20, 20, 20, 20, 20 and 10 O atoms before, between and after them. The learned potential PET-MAD annealed its faces from 2200 K, with springs that kept the electrode whole and the layers from mixing. r²SCAN took the lowest of 2 such stacks, tried 14 local disturbances on it (none of the last round lowered it by over 0.06 eV), and relaxed its atoms and period. It is one model, and a real interface has many structures.", "method": "XPS binding energies by ΔSCF in VASP 6.6.1, with plane waves to 420 eV and PAW potentials, in the meta-GGA r²SCAN, the meta-GGA LAK and the GGA PBEsol, each self-consistent. A binding energy is the total energy with one core electron taken from one atom, less the ground state's, with the atoms held. The valence electrons relax about the hole. The hole is spherical and has no spin, and the other core electrons are frozen, so there are no multiplets, spin–orbit splittings, satellites or widths. The structures were relaxed beforehand in our DFT code's r²SCAN. The runs have the one k-point (¼, ¼, 0), 0.2 eV of Gaussian smearing and no spin. The electron goes to the Fermi level, so the cell stays neutral. The hole's periodic images are removed by this study's own model of a Gaussian charge between grounded plates, with the oxide's calculated optical permittivity. The metal's electrons screen the hole, partly on its own atom, whose gain is counted in the bands within about 1 eV of the Fermi level. Holes are made only in the metal and within about 5.5 Å of it, since in so small a cell a further one and its images can pull the oxide's conduction band down to the Fermi level. The defect has the lowest form that a search found near its site, from starts that were built by rule or proposed by learned potentials. It's named as it was built, and its bonds show what it became. Only a few of the added and near atoms have a hole. Most near ones were picked for a bond to an added atom or for the largest change of their potential in our DFT code, so they aren't typical. The Fermi level sets its charge. Its own images are removed by that model too, with the static permittivity and a charge that is fitted to the far atoms' levels. The PAW files are Al_GW, C, Cl_GW, Hf_sv_GW, O and Ti_sv. Where mixing didn't settle, a run went on by direct minimisation, and any error from FEXCP is that first try's.", "known_errors": "Against measurements, this study's HSE06 values (r²SCAN's at metals) were off on average by 0.32 eV (28.4%) in 55 shifts of atoms at interfaces or defects (with the right sign in 50 of the 51 of 0.3 eV or more), 0.33 eV (12.1%) in 16 shifts between layers (with the right sign in 16 of the 16 of 0.3 eV or more) and 0.42 eV (42% of a typical shift of 1 eV) in 38 lines counted from another element's or from a metal's Fermi level. Our marks are 25% with nine right signs in ten for each of the first two groups, and 0.5 eV for the third. By those, the first misses. Without GeO₂'s values, whose miss led us to change Ge's PAW file, the first group was 0.29 eV (26.6%) off, and the first misses. 49 more measured values have no calculated one. A measured peak's assignment to a bonding is itself often inferred, and some were measured on another shell, as Ga's and Ge's 3d. Of the shifts in the first two groups, O's 12 were 0.50 eV (32.1%) off. As a test of the frozen core, HSE06's shifts between gas molecules were set against all-electron ΔSCF in PySCF: Cl 2p was, on average over 2 shifts, 0.04 eV (4%) too large; Ti 2p was, in one shift, 0.29 eV (7%) too large; Hf 4f was, on average over 3 shifts, 0.29 eV (21%) too large; O 1s was, on average over 15 shifts, 0.02 eV (1%) off. The oxide's binding energies include this model's interface dipole, and are probably too high: against 18 measurements, such stacks' barriers for electrons in our DFT code's HSE06 were 0.8 eV off on average (25%) with oxidised interfaces and 1.3 eV (42%) with stoichiometric ones, mostly too low. In r²SCAN, in two stacks on Ru, a 4 × 4 mesh of k-points lowered the metal's line by 0.12 to 0.13 eV, which can be most of a metal atom's shift, and six of the oxide's by up to 0.06 eV (6% of a shift of 1 eV). In four stacks, twice the area moved eight of the oxide's lines by −0.07 to +0.12 eV. It raised most those whose hole draws part of an electron into the oxide, as happens where the barrier is low. ", "notes": ["No value is given where the hole and its periodic images pull an empty level of the oxide down to the Fermi level, and so draw electrons from the metal, which sudden photoemission need not do. That is so in r²SCAN, LAK and PBEsol for Hf137 in the clean stack and Hf140 in the clean stack.", "A hole within 3.5 Å of the metal can take much of an electron from it. Its value is then that of this well-screened state, which lies up to about 1 eV under the poorly screened one, may hold only part of the line's intensity, and doesn't count in a mean line. That is so in r²SCAN, LAK and PBEsol for Hf258 in the clean stack, Hf109 in the clean stack and Hf109 with the defect.", "With spin, our DFT code's r²SCAN gives some of the clean stack's atoms moments of up to 0.7 μB, which these runs lack."], "conventions": "A shift is positive where the binding energy is higher, and counts from a layer's mean line in the clean stack: Ti 2p from that of the electrode and Hf 4f and O 1s from that of the monoclinic HfO₂(001). A mean line is that of the layer's regular inner atoms, with their mean initial state and the mean screening of up to three of them. In the oxide they are those 3 to 5.5 Å from the metal, which screens them more than it would a thick film, and so unevenly that this zero is uncertain by a few tenths of an eV. A shift's initial-state part is that of the core's Kohn–Sham level in the ground state, and its final-state part is the rest, which comes from how the hole is screened. Each binding energy is calculated as a difference from the same line in a gas, and put on an absolute scale by the measured Cl 2p₃/₂ at 207.22 eV in HCl (as given in Jolly, Lawrence Berkeley Laboratory report LBL-2565, 1974, on an old scale that is probably about 0.2 eV low), Ti 2p₃/₂ at 465.4 eV in TiCl₄ (as given in Kahk, Faraday Discuss., 236, 364, 2022) and O 1s at 539.9 eV in H₂O (as given in Huang, J. Chem. Theory Comput., 20, 7990, 2024). A shift uses no measured value. Bader charges are our DFT code's, in r²SCAN, without the hole. Atoms keep their numbers in the clean stack. A depth counts from the plane that divides two layers, which an interface's own atoms can lie on either side of. Added atoms follow the last. A change is an atom's binding energy with the defect, less its own in the clean stack. Places in Å count from the defect's centre, with z across the layers.", "mean_lines_of_the_clean_stack": [{"line": "Ti 2p", "layer": "electrode", "inner_atoms": 10, "of_which_a_hole_counts_in_the_mean": 1, "shift_eV": "the zero", "Ti 2p₃/₂ binding energy from the Fermi level, eV": {"r²SCAN": 454.18, "LAK": 454.11, "PBEsol": 454.59}, "standard_deviation_of_their_initial_state_shifts_in_PBEsol_eV": 0.14}, {"line": "Hf 4f", "layer": "monoclinic HfO₂(001)", "inner_atoms": 15, "of_which_a_hole_counts_in_the_mean": 0, "shift_eV": "the zero", "standard_deviation_of_their_initial_state_shifts_in_PBEsol_eV": 0.2}, {"line": "O 1s", "layer": "monoclinic HfO₂(001)", "inner_atoms": 40, "of_which_a_hole_counts_in_the_mean": 3, "shift_eV": "the zero", "O 1s binding energy from the Fermi level, eV": {"r²SCAN": 531.75, "LAK": 531.73, "PBEsol": 531.76}, "standard_deviation_of_their_initial_state_shifts_in_PBEsol_eV": 0.21, "part of the line that is screening by the other layers, in the continuum model, eV": -0.27}], "the_same_atoms_in_the_clean_stack": [{"atom": "Ti95", "place": "in the electrode's outer plane at interface 1", "bonds_angstrom": {"O105": 1.96, "C80": 2.14, "Al93": 2.648, "Al94": 2.735, "Al87": 2.911, "Al96": 3.109}, "bader_charge": 1.27, "Ti 2p shift, eV": {"r²SCAN": 0.45, "LAK": 0.49, "PBEsol": 0.4}, "parts_of_PBEsol's_shift_eV": {"initial_state": 0.5, "final_state": -0.1}, "Ti 2p₃/₂ binding energy from the Fermi level, eV": {"r²SCAN": 454.63, "LAK": 454.61, "PBEsol": 454.98}}, {"atom": "Hf109", "place": "2.6 Å into the monoclinic HfO₂(001) from the electrode's outer plane at interface 1", "bonds_angstrom": {"O103": 2.001, "O118": 2.049, "O105": 2.089, "O124": 2.188, "O129": 2.361, "Al94": 2.965}, "bader_charge": 2.29, "Hf 4f binding energy from the Fermi level, less that of gaseous HfF₄ from the vacuum, eV": {"r²SCAN": -8.84, "LAK": -8.7, "PBEsol": -8.74}, "its_gain_of_electrons_with_the_hole_in_r²SCAN": 0.68}, {"atom": "O135", "place": "4.6 Å into the monoclinic HfO₂(001) from the electrode's outer plane at interface 1", "bonds_angstrom": {"Hf144": 2.07, "Hf115": 2.13, "Hf141": 2.159}, "bond_angles_degrees": [102, 108, 135], "bader_charge": -1.38, "O 1s shift, eV": {"r²SCAN": -0.05, "LAK": -0.04, "PBEsol": -0.09}, "parts_of_PBEsol's_shift_eV": {"initial_state": 0.0, "final_state": -0.09}, "O 1s binding energy from the Fermi level, eV": {"r²SCAN": 531.69, "LAK": 531.69, "PBEsol": 531.67}, "its_gain_of_electrons_with_the_hole_in_r²SCAN": 0.0}], "with_the_defect": [{"place": "2.2 Å into the monoclinic HfO₂(001) from the electrode's outer plane at interface 1", "new_bonds_angstrom": {"Ti95–Cl277": 2.43, "Hf109–Cl277": 2.95, "Hf111–Cl277": 2.55, "Hf115–Cl277": 2.43}, "atoms_with_a_hole": [{"atom": "Cl277", "which": "added", "place": "2.2 Å into the monoclinic HfO₂(001) from the electrode's outer plane at interface 1", "bonds_angstrom": {"Ti95": 2.427, "Hf115": 2.431, "Hf111": 2.553, "Hf109": 2.951}, "bader_charge": -0.95, "Cl 2p₃/₂ binding energy from the Fermi level, eV": {"r²SCAN": 200.37, "LAK": 200.4, "PBEsol": 200.35}, "its_gain_of_electrons_with_the_hole_in_r²SCAN": 0.02}, {"atom": "Ti95", "which": "bonded to the added Cl", "place": "in the electrode's outer plane at interface 1", "bonds_angstrom": {"C80": 2.115, "Cl277": 2.427, "Al94": 2.638, "Al93": 2.784, "Al96": 2.803, "Al87": 3.087, "Hf109": 3.239}, "bader_charge": 1.03, "Ti 2p shift, eV": {"r²SCAN": 0.0, "LAK": 0.02, "PBEsol": -0.01}, "parts_of_PBEsol's_shift_eV": {"initial_state": 0.09, "final_state": -0.1}, "Ti 2p₃/₂ binding energy from the Fermi level, eV": {"r²SCAN": 454.17, "LAK": 454.13, "PBEsol": 454.58}, "change_eV": {"r²SCAN": -0.45, "LAK": -0.47, "PBEsol": -0.4}, "parts_of_PBEsol's_change_eV": {"initial_state": -0.42, "final_state": 0.02}}, {"atom": "Hf109", "which": "bonded to the added Cl", "place": "2.6 Å into the monoclinic HfO₂(001) from the electrode's outer plane at interface 1", "bonds_angstrom": {"O103": 1.96, "O118": 2.038, "O124": 2.08, "O129": 2.473, "Cl277": 2.951, "Al94": 2.994, "Ti95": 3.239}, "bader_charge": 2.0, "Hf 4f binding energy from the Fermi level, less that of gaseous HfF₄ from the vacuum, eV": {"r²SCAN": -8.99, "LAK": -8.86, "PBEsol": -8.85}, "its_gain_of_electrons_with_the_hole_in_r²SCAN": 0.72, "change_eV": {"r²SCAN": -0.15, "LAK": -0.16, "PBEsol": -0.11}, "parts_of_PBEsol's_change_eV": {"initial_state": -0.01, "final_state": -0.1}}, {"atom": "O135", "which": "2.9 Å from the defect's centre", "place": "4.8 Å into the monoclinic HfO₂(001) from the electrode's outer plane at interface 1", "bonds_angstrom": {"Hf144": 2.014, "Hf141": 2.066, "Hf115": 2.218}, "bond_angles_degrees": [104, 112, 143], "bader_charge": -1.35, "O 1s shift, eV": {"r²SCAN": -0.32, "LAK": -0.3, "PBEsol": -0.31}, "parts_of_PBEsol's_shift_eV": {"initial_state": -0.29, "final_state": -0.02}, "O 1s binding energy from the Fermi level, eV": {"r²SCAN": 531.43, "LAK": 531.43, "PBEsol": 531.45}, "its_gain_of_electrons_with_the_hole_in_r²SCAN": 0.0, "change_eV": {"r²SCAN": -0.27, "LAK": -0.26, "PBEsol": -0.22}, "parts_of_PBEsol's_change_eV": {"initial_state": -0.29, "final_state": 0.07}}], "near_atoms_angstrom": {"Cl277": [0.0, 0.0, 0.0], "Ti95": [0.8, -0.67, -2.19], "Hf115": [-0.5, -2.25, 0.78], "Hf111": [-1.87, 1.64, 0.57], "O120": [-0.17, 2.43, 1.18], "O124": [1.42, -1.87, 1.73], "O135": [-0.87, -1.02, 2.6], "Hf109": [2.75, -1.01, 0.37], "O129": [2.08, 0.74, 1.98], "Al87": [-2.28, -0.5, -2.19], "Al93": [0.51, 2.09, -2.46], "Hf114": [1.82, 2.73, 0.77], "O121": [-2.51, -2.15, 1.05], "Hf144": [0.84, -0.29, 3.37], "O126": [-3.22, 0.59, 1.74], "Ti81": [-2.29, 2.26, -2.24], "O100": [-0.58, -3.84, -0.54]}, "PBEsol's initial-state changes of the near atoms' lines, with no hole, eV": {"Ti95 2p": -0.42, "Hf115 4f": 0.06, "Hf111 4f": -0.29, "O120 1s": -0.11, "O124 1s": 0.15, "O135 1s": -0.29, "Hf109 4f": -0.01, "O129 1s": -0.01, "Al87 2p": 0.03, "Al93 2p": 0.02, "Hf114 4f": 0.01, "O121 1s": 0.07, "Hf144 4f": -0.06, "O126 1s": 0.06, "Ti81 2p": -0.13, "O100 1s": 0.06}}], "agreement_of_the_functionals_on_the_changes": {"margin": 0.1, "all methods": {"on_each_atom's_sign": {"agree": 3, "disagree": 0}, "on_each_pair's_order": {"agree": 2, "disagree": 0, "too_close_to_tell": 1}}, "LAK against r²SCAN": {"on_each_atom's_sign": {"agree": 3, "disagree": 0}, "on_each_pair's_order": {"agree": 2, "disagree": 0, "too_close_to_tell": 1}, "mean_difference": -0.00667, "mean_absolute_difference_as_percent_of_the_mean_size": 4.6, "mean_absolute_difference_in_changes_between_atoms_as_percent_of_their_mean_size": 10.0}, "PBEsol against r²SCAN": {"on_each_atom's_sign": {"agree": 3, "disagree": 0}, "on_each_pair's_order": {"agree": 3, "disagree": 0}, "mean_difference": 0.0467, "mean_absolute_difference_as_percent_of_the_mean_size": 16.1, "mean_absolute_difference_in_changes_between_atoms_as_percent_of_their_mean_size": 3.3}}, "median minutes for one hole on 32 CPUs, with each functional starting from the last one's orbitals": {"PBEsol": 24.9, "r²SCAN": 15.4, "LAK": 16.6}, "run_times": ["single points of the ground state in VASP, in PBEsol, then r²SCAN, then LAK, 2 runs (276 atoms): 3,996 to 4,278 s each on 32 vCPUs (AMD EPYC, Intel Xeon).", "single points with a core hole in VASP, in PBEsol, then r²SCAN, then LAK, 14 runs (276 atoms): 2,110 to 7,673 s each on 32 vCPUs (AMD EPYC, Intel Xeon)."]}